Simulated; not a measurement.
{"formula": "NaFePO4", "space_group": "Pnma", "property": "orbital make-up of the electronic states", "method": {"name": "r²SCAN+U (U = 2.5 eV on Fe), with Löwdin's projections of the states", "program": "our DFT code", "known_error": "In our tests on eleven compounds of Cr to Ni, VASP's U, which acts on other orbitals than our DFT code's, gave the d states 1 to 9 points more of the valence edge, in one made the lowest empty state another band's, and moved the d states' centre up by up to 0.4 eV and the anion's p down by up to 0.6 in the five where those were compared, while another choice of orbitals often changes a share by 10 to 60% of itself."}, "notes": ["Our DFT code projects the states on free atoms' orbitals, made orthogonal by Löwdin's method, and our own script averages over energy, so counts and shares are approximate.", "A shell's centre is the mean energy of the middle 80% of its filled states, over all its element's atoms, and its marks are the means around their 10% and 90% points. Its count includes its share of the bonds, so a formally empty shell has one too.", "What a shell has below the lowest energy that is counted, as in the 2s bands of N, O and F, is left out, so its count can be short.", "Energies are from the valence-band top, and states are counted down to −12 eV. A shell may have gaps between its marks, so its centre is a mean and needn't be a level. Weight in a distant band can pull a mark far out, and the centre too.", "The U lowers the filled states of the shell that it acts on and raises the empty ones, so these figures depend on its size.", "The shares of the highest filled and the lowest empty state are means over any states that are degenerate with them. Those within 0.3 eV can differ, since a flatter band nearby can outweigh that state.", "The rest of the states lies in shells that aren't named, such as most elements' outer s, or in no orbital, as between the atoms. At the lowest empty state it is so large that the named shells are a poor description. Most metals' empty p shells aren't projected on, so their neighbours' counts and shares take in part of that weight.", "The remaining notes are on the crystal's structure and ground state.", "A real form can lie above another if it is made at high pressure or temperature. DFT can also misrank two forms, as r²SCAN puts rutile above anatase, and hcp Co above bcc.", "In our tests on oxides, the gap in r²SCAN with a U missed measured ones by 0.5 eV on average, and was about as often too wide as too narrow.", "r²SCAN+U can choose the wrong magnetic order, or give one to a crystal that really has none."], "caution": "The crystal's structure or ground state is in some doubt; see the notes after the results.", "structure": {"cell": {"a": 10.4, "b": 6.209, "c": 4.966}, "sites": [["Na", "4a", 0, 0, 0], ["Fe", "4c", 0.2143, 0.25, 0.4819], ["P", "4c", 0.3928, 0.25, 0.94], ["O", "4c", 0.0322, 0.25, 0.6647], ["O", "4c", 0.3889, 0.25, 0.2475], ["O", "8d", 0.1777, 0.5531, 0.3129]], "relaxed_in": "r²SCAN+U (U = 2.5 eV on Fe)", "starting_structure": "a measured one from the Crystallography Open Database"}, "values": {"filled_shells": {"Fe 3d": {"electrons_per_atom": 6.2, "centre_eV": -3.25, "lower_mark_eV": -5.9, "upper_mark_eV": -0.3}, "P 3p": {"electrons_per_atom": 1.1, "centre_eV": -6.61, "lower_mark_eV": -7.4, "upper_mark_eV": -4.1}, "O 2p": {"electrons_per_atom": 5.1, "centre_eV": -4.37, "lower_mark_eV": -7.6, "upper_mark_eV": -2.0}}, "shares_within_0.3_eV_of_the_valence_band_top_percent": {"Fe 3d": 91, "O 2p": 8, "the rest": 1}, "shares_within_0.3_eV_of_the_conduction_band_bottom_percent": {"Fe 3d": 82, "O 2p": 5, "P 3p": 1, "the rest": 12}, "shares_of_the_highest_filled_state_percent": {"Fe 3d": 85, "O 2p": 13, "the rest": 1}, "shares_of_the_lowest_empty_state_percent": {"Fe 3d": 45, "O 2p": 3, "P 3p": 1, "the rest": 52}}, "ground_state": {"method": "r²SCAN+U", "program": "our DFT code", "energy_above_hull_meV_per_atom": 7, "magnetic_order": "antiferromagnetic"}, "notes_on_the_results": {"notes": ["The remaining notes are on the crystal's structure and ground state.", "The crystal lies 7 meV per atom above another structure of this formula, a measured one (COD 4001804) in space group Pnma too but with its atoms arranged differently.", "The electrons with a U may settle in several states, and this is the lowest that a search found in this cell."]}, "run_times": {"this_property": ["Our DFT code, r²SCAN+U single point with density of states (28 atoms, 60 k-points, 594-point k-mesh for the density of states, spin-polarised): 2.3 min on 16 vCPUs (AMD EPYC)."]}}